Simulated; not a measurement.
{"formula": "Ca3Rh2", "space_group": "R-3", "property": "Bader charges", "method": {"name": "r²SCAN, with Bader's analysis of the density", "program": "our DFT code", "known_error": "In our tests on over 100 crystals, our DFT code's and VASP's mean charges of an element differed by 0.01 e in the median, and by about 0.3 e at most, in perchlorates, where our DFT code's match a calculation with all the electrons."}, "notes": ["A Bader charge is not an oxidation state: in a salt it's usually smaller, and in an alloy it also counts how the atoms share the space.", "Our own script averages the atoms' charges, and gives any maximum of the density on a bond between two like atoms of a non-metal or metalloid to those atoms.", "Electrons between the atoms, as in an electride, count as an atom's unless the density has a maximum there."], "values": {"mean_charges_e": {"Ca": 1.24, "Rh": -1.87}, "mean_basin_volumes_Å3": {"Ca": 15.6, "Rh": 37.0}}, "structure": {"cell": {"a": 8.758, "c": 16.361}, "sites": [["Ca", "3a", 0, 0, 0], ["Ca", "6c", 0, 0, 0.204], ["Ca", "18f", 0.0112, 0.2646, 0.5923], ["Rh", "18f", 0.0196, 0.6056, 0.5663]], "relaxed_in": "r²SCAN", "starting_structure": "a calculated one from the Open Quantum Materials Database"}, "ground_state": {"method": "r²SCAN", "program": "our DFT code", "energy_above_hull_meV_per_atom": 63, "magnetic_order": "none"}, "run_times": {"this_property": ["Our DFT code, r²SCAN single point with Bader charges (15 atoms, 324 k-points): 16 s on 16 vCPUs (AMD EPYC)."]}}